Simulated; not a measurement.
{"formula": "NbWMo4", "space_group": "Cmmm", "property": "relaxed structure and formation energy", "method": {"name": "r²SCAN", "program": "dft", "known_error": "On alloys and other crystals with few anions or none in our tests, it missed measured formation enthalpies by 0.05 eV per atom and volumes by 1.5% on average. Its competing phases and elements may have used any of our builds. Put on one zero, their energies agreed within 0.13 meV per atom in nine of ten, but about one magnetic run in fifty ended in another state."}, "notes": ["A learned potential took the relaxation's first steps, and DFT finished it. No distortion of lower symmetry was looked for, except any that an order of spins or orbitals brings, so the crystal may be unstable against one.", "The values with spin–orbit coupling rest on a further run, with no atom moved. All the others leave it out.", "The hull is built from a list of measured and predicted phases of these elements, in the same method. Most of those were relaxed by a learned potential and then loosely by DFT, which in a few left the potential's cell as it was.", "In our tests the cohesive energies of 22 transition metals missed by 0.4 eV per atom on average, and a compound carries its elements' errors in proportion.", "The states at the Fermi level are averaged over about 0.1 eV.", "A label such as Mo1 counts that element's sites, in the structure's order.", "The formation energy is relative to bcc Nb, bcc W and bcc Mo."], "caution": "Some of these results are doubtful; see the notes after them.", "values": {"formation_energy_eV_per_atom": -0.071, "energy_above_hull_meV_per_atom": 0, "cohesive_energy_eV_per_atom": 6.23, "band_gap_eV": 0.0, "states_at_fermi_level_per_eV_per_atom": 0.46, "unenhanced_sommerfeld_coefficient_mJ_per_K2_per_mol_of_atoms": 1.09, "density_g_per_cm3": 11.42, "volume_Å3_per_atom": 16.01, "magnetic_order": "none", "formation_energy_with_spin_orbit_eV_per_atom": -0.068, "band_gap_with_spin_orbit_eV": 0.0, "states_at_fermi_level_with_spin_orbit_per_eV_per_atom": 0.46, "dimensions_of_bonding": 3, "is_polar": false, "nearest_neighbours_Å": {"Mo–Mo": 2.73, "Nb–Mo": 2.76, "W–Mo": 2.76}, "neighbours": {"Nb": "10 Mo (8 at 2.76 and 2 at 3.16 Å) and 4 W at 3.18 Å", "W": "10 Mo (8 at 2.76 and 2 at 3.16 Å) and 4 Nb at 3.18 Å", "Mo1": "9 Mo (4 at 2.73, 4 at 3.18 and 1 at 3.21 Å), 3 Nb (2 at 2.76 and 1 at 3.16 Å) and 2 W at 2.76 Å", "Mo2": "9 Mo (4 at 2.73, 4 at 3.18 and 1 at 3.21 Å), 3 W (2 at 2.76 and 1 at 3.16 Å) and 2 Nb at 2.76 Å"}, "lowest_mixture_of_other_formulas": [{"formula": "NbWMo2", "space_group": "Fm-3m", "share_of_atoms": 0.548, "formation_energy_eV_per_atom": -0.107, "structure_is_from": "OQMD"}, {"formula": "NbMo15", "space_group": "Pm-3m", "share_of_atoms": 0.381, "formation_energy_eV_per_atom": -0.026, "structure_is_by_analogy": true}, {"formula": "NbW5Mo6", "space_group": "Immm", "share_of_atoms": 0.071, "formation_energy_eV_per_atom": -0.044, "structure_is_from": "Alexandria"}], "energy_above_that_mixture_meV_per_atom": 0}, "structure": {"cell": {"a": 4.489, "b": 9.53, "c": 4.492}, "sites": [["Nb", "2a", 0, 0, 0], ["W", "2c", 0.5, 0, 0.5], ["Mo", "4i", 0, 0.3315, 0], ["Mo", "4j", 0, 0.1683, 0.5]], "relaxed_in": "r²SCAN", "before_relaxation": {"source": "a guess, made by putting other elements into another crystal's structure, and relaxing or resizing it with learned potentials", "space_group": "Cmmm", "cell": {"a": 4.499, "b": 9.548, "c": 4.494}, "sites": [["Nb", "2a", 0, 0, 0], ["W", "2c", 0.5, 0, 0.5], ["Mo", "4i", 0, 0.3302, 0], ["Mo", "4j", 0, 0.1683, 0.5]]}}, "notes_on_the_results": {"notes": ["Learned potentials relaxed some other structures of this formula and put them higher, and DFT didn't calculate them, so one may still be lower. The nearest is in space group C2/m, and is estimated to lie about 10 meV per atom higher.", "The relaxed crystal is itself among the listed phases, one built by analogy with a form of VWMo₄.", "No lower state came from starting with parallel spins."]}, "run_times": {"relaxation_and_ground_state": ["The learned potential PET-MAD, first guess at the structure, which DFT may not use (6 atoms): 13 s on 4 vCPUs (AMD EPYC).", "r²SCAN single point, 5 runs (6 atoms): from 8 s (96 k-points, spin-polarised) to 19 s (972 k-points) on 4 vCPUs (AMD EPYC), summing to 60 s.", "r²SCAN relaxation (6 atoms, 420 k-points, 6 steps): 18 s on 4 vCPUs (AMD EPYC).", "r²SCAN relaxation (6 atoms, 972 k-points, 5 steps): 10 s on 16 vCPUs (AMD EPYC).", "r²SCAN single point with band energies (6 atoms, 480 k-points, bands at 382 k-points): 10 s on 16 vCPUs (AMD EPYC).", "r²SCAN single point with density of states (6 atoms, 300 k-points, 2,400-point k-mesh for the density of states): 19 s on 4 vCPUs (AMD EPYC).", "r²SCAN+SOC single point with density of states (6 atoms, 300 k-points, 2,400-point k-mesh for the density of states): 21 s on 16 vCPUs (AMD EPYC).", "Together these used 18 vCPU-minutes."]}}